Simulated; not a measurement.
{"formula": "MnNi2Rh", "space_group": "P4/mmm", "property": "electric field gradients and quadrupole couplings", "method": {"name": "r²SCAN", "program": "our DFT code", "known_error": "In our tests on 74 crystals, none a known magnet or with a U, 83 quadrupole couplings lay typically 10% from the measured ones, but small ones can be far off, and in four salts with nearly degenerate d orbitals Fe's Mössbauer splittings were mostly 1.6 to 3 times too large."}, "notes": ["The gradients are for atoms at rest. Vzz is the tensor's principal value of largest size. A coupling is the size of eQVzz/h, for the isotope's tabulated quadrupole moment Q (Stone, IAEA, INDC(NDS)-0833, 2021).", "The gradient at Ni is less sure than the known error says. In our repeats of gradients over 0.3 × 10²¹ V/m² that passed our other checks, our DFT code's and VASP's sizes differed by over a quarter at 17 of 48 sites of Ni and 12 of 44 of Ir, against 4% of all others.", "The gradients are those of the magnetic state, whose order, uneven filling of the orbitals or slight distortion can give a site a gradient or an asymmetry that the structure's symmetry forbids. Where it makes a site's atoms differ, the largest is given. An NQR line leaves out the hyperfine field of that order, which would split it.", "The remaining notes are on the crystal's structure and ground state.", "r²SCAN can give a metal moments that are too large, or that the real one lacks, and can choose the wrong order."], "caution": "Some of these results are doubtful; see the notes after them.", "structure": {"cell": {"a": 3.629, "c": 3.682}, "sites": [["Mn", "1a", 0, 0, 0], ["Ni", "2e", 0, 0.5, 0.5], ["Rh", "1c", 0.5, 0.5, 0]], "relaxed_in": "r²SCAN", "starting_structure": "a calculated one from the Alexandria database"}, "values": {"sites": {"Mn": {"Vzz_1e21_V_per_m2": 0.23, "asymmetry": 0.0, "Vzz_axis": "along c", "isotope": "55Mn", "quadrupole_coupling_size_MHz": 1.82, "highest_NQR_line_MHz": 0.547}, "Ni": {"Vzz_1e21_V_per_m2": 1.01, "asymmetry": 0.16, "isotope": "61Ni", "quadrupole_coupling_size_MHz": 3.96, "highest_NQR_line_MHz": 1.99}, "Rh": {"Vzz_1e21_V_per_m2": -3.3, "asymmetry": 0.0}}}, "ground_state": {"method": "r²SCAN", "program": "our DFT code", "energy_above_hull_meV_per_atom": 42, "magnetic_order": "ferromagnetic", "kind_of_order_is_decided_in_this_method": false}, "notes_on_the_results": {"notes": ["By Löwdin's projections, Mn's d orbitals hold 5.63 electrons, and dxy + dx²−y² − (dxz + dyz)/2 − dz² is −0.04, with z along the axis of Vzz. These counts move charge from anions to cations, so they compare only between sites with like neighbours, and to about 0.03 electron. A positive imbalance makes Vzz more positive, but uneven p orbitals, which aren't counted, often outweigh it.", "At Ni and Rh, a coarser mesh of k-points may change the gradient by up to a quarter, or by 0.04 × 10²¹ V/m² where it is small.", "The remaining notes are on the crystal's structure and ground state.", "The magnetic order is undecided, since the lowest states are too close to rank with confidence."]}, "run_times": {"this_property": ["Our DFT code, r²SCAN single point with electric field gradients, 2 runs (4 atoms, spin-polarised): 42 s (7,680 k-points) and 1.7 min (20,328 k-points) on 16 vCPUs (AMD EPYC).", "Our DFT code, r²SCAN single point (4 atoms, 4,704 k-points, spin-polarised): 1.8 min on 4 vCPUs (AMD EPYC).", "Together these used 45 vCPU-minutes."]}}